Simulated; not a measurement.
{"formula": "BaCuTe2O7", "space_group": "Ama2", "property": "surface energy and band edges", "of": {"face": "(0 1 1)", "terminations": ["O, with 2 O at 0.21 Å beneath it as cut", "3 O, with TeO2 at 0.16 Å beneath it as cut"]}, "method": {"name": "r²SCAN on a slab", "program": "dft"}, "notes": ["The cut breaks 8.5 Ba–O (2.77 to 2.81 Å) and 4.2 Te–O (1.95 to 2.08 Å) bonds per nm², for the two new faces together.", "The slab's two sides differ, so its energy and stress are their means, and any pair of numbers is in the order of the terminations.", "The slab is bare and stoichiometric. A learned potential (PET-OMat) chose its cut.", "The values leave out spin–orbit coupling.", "The remaining notes are on the crystal's structure and ground state.", "r²SCAN can choose the wrong magnetic order, or give one to a crystal that really has none."], "caution": "Some of these results are doubtful; see the notes after them.", "structure": {"cell": {"a": 5.492, "b": 15.6, "c": 7.226}, "sites": [["Ba", "4b", 0.25, 0.2094, 0], ["Cu", "4b", 0.25, 0.1317, 0.4908], ["Te", "4b", 0.25, 0.4224, 0.7407], ["Te", "4b", 0.25, 0.4289, 0.2448], ["O", "4a", 0, 0, 0.1331], ["O", "4b", 0.25, 0.3665, 0.4991], ["O", "4b", 0.25, 0.4811, 0.9738], ["O", "8c", 0.0023, 0.3435, 0.8109], ["O", "8c", 0.0073, 0.1449, 0.6879]], "relaxed_in": "r²SCAN", "starting_structure": "a measured one from the Crystallography Open Database", "slab": {"atoms": 132, "thickness_A": 19.7, "surface_cell": {"a": 8.6, "b": 10.98, "gamma": 90.0}}}, "values": {"mean_surface_energy_J_per_m2": null, "ionisation_energy_eV": null, "electron_affinity_eV": null}, "ground_state": {"method": "r²SCAN", "program": "dft", "energy_above_hull_meV_per_atom": 0, "magnetic_order": "antiferromagnetic"}, "notes_on_the_results": {"notes": ["As cut, the slab has an electric field inside, from a polar cut or from charge that passes between its sides, and it wasn't relaxed. Another termination of this face needn't have one. Such a field tilts a slab's levels, and makes its energy depend on its thickness. So its figures are unreliable, and none is given as a value.", "The remaining notes are on the crystal's structure and ground state.", "Without a U, the gap in r²SCAN of a compound with moments on an open d shell can be several times too narrow."], "on_the_method": {"known_error": "None applies, since it gives no value."}}, "run_times": {"this_property": ["The learned potential PET-OMat, first guess at the structure, which DFT may not use (44 atoms): 9 s on 4 vCPUs (AMD EPYC).", "The learned potential PET-OMat, screening and relaxations of candidate slabs, 5 runs: from 8 s (at most 96 atoms) to 11 min (at most 200 atoms, 7 faces) on 16 vCPUs (AMD EPYC), summing to 23 min.", "r²SCAN relaxation in a fixed cell, 10 runs (spin-polarised, cell with vacuum): from 1.9 min (88 atoms, 6 k-points, 6 steps) to 50 min (132 atoms, 10 k-points, 11 steps) on 16 vCPUs (Intel Xeon), summing to 2.3 h.", "r²SCAN relaxation in a fixed cell, 2 runs (220 atoms, 10 k-points, spin-polarised, cell with vacuum, 8 steps): 26 to 35 min each on 32 vCPUs (Intel Xeon).", "r²SCAN single point, 16 runs (spin-polarised): from 26 s (44 atoms, 24 k-points) to 12 min (44 atoms, 360 k-points) on 16 vCPUs (Intel Xeon), summing to 55 min.", "r²SCAN single point, 6 runs (spin-polarised, cell with vacuum): from 8.9 min (132 atoms, 35 k-points) to 35 min (220 atoms, 24 k-points) on 32 vCPUs (Intel Xeon), summing to 2.0 h.", "r²SCAN single point with band energies, 4 runs (spin-polarised): from 28 s (44 atoms, 18 k-points, bands at 1 k-point) to 36 min (132 atoms, 12 k-points, bands at 17 k-points, cell with vacuum) on 16 vCPUs (Intel Xeon), summing to 58 min.", "r²SCAN single point with band energies, 2 runs (220 atoms, 24 k-points, bands at 11 k-points, spin-polarised, cell with vacuum): 27 to 30 min each on 32 vCPUs (Intel Xeon).", "HSE06 single point with band energies (44 atoms, 18 k-points, bands at 3 k-points, spin-polarised): 2.6 min on 32 vCPUs (AMD EPYC).", "HSE06 single point, 3 runs (88 atoms, 4 k-points, spin-polarised, cell with vacuum): 7.2 to 8.0 min each on 16 vCPUs (Intel Xeon), summing to 23 min.", "Together these used 207 vCPU-hours.", "These runs were for 6 cuts of its faces together."]}}